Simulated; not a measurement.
{"material": "amorphous Hf₆₇Al₂₅Zr₈ oxynitride with 48% N", "family": "amorphous high-κ oxides", "design": {"base": "Hf", "second": "Zr", "second_percent": 8, "third": "Al", "third_percent": 25, "fourth": null, "fourth_percent": 0, "nitrogen": 48}, "nominal_atomic_percent": {"Al": 9.95, "Hf": 26.67, "N": 28.89, "O": 31.3, "Zr": 3.18}, "method": "One cell of this glass, which learned potentials quenched from the melt and DFT then relaxed. One cell's values scatter about the glass's. Springs kept the hot anions from pairing. So fast a quench leaves more disorder than a real glass has, and the composition may really crystallise or unmix. VASP then calculated the cells in r²SCAN+rVV10 at one k-point, without spin. A cell counts as relaxed if no force is over 0.15 eV/Å. A learned potential proposes how the ions follow a strain or a field, and directions in which it slides are pinned. That can leave one cell's modulus a fifth too high. The moduli are Voigt's averages, an upper bound. Neighbours are counted within 1.32 times the cation's usual distance to its three nearest anions, and their means are over the cations. The mean bond length averages each kind of bond's median. The formation energy is from the elements' crystals and molecules, whose runs had their own cutoff and k-meshes, with no correction. The electrons' responses are plain r²SCAN's. The spectrum is of independent electrons on a finer mesh, with the empty bands raised by HSE06's shift. Tauc's line is fitted where α is 30,000 to 200,000 per cm, and no gap is given where it ends well below the cells' lowest transitions. The index is at 633 nm, from ε∞ in a finite field, with that spectrum's dispersion.", "check_against_measurements": {"summary": "Against measurements on dense films and bulk glasses of oxides and oxynitrides, this method's mean error, and its root-mean-square error in a change, were: density 1% low and 5% (45 cases); Young's modulus 18% low and 21% (29 cases); index 1% high and 3% (34 cases); dielectric constant κ 3% low and 37% (76 cases); Tauc gap 13% low and 23% (31 cases, and 1 with no value). Over amorphous materials of all sorts, they were 1% high and 2% for 50 bond lengths, and 1% high and 13% for 53 coordination numbers. No formation energy or thermal conductivity was compared.", "properties": {"density": {"bar": "met", "least_change_taken_as_resolved": "12%"}, "Young's modulus": {"bar": "missed, with an error in a change of 21% (23% among films), against a bar of 11% and 64% for predicting no change", "least_change_taken_as_resolved": "26%"}, "refractive index": {"bar": "missed, with an error in a change of 4.1% among films, against a bar of 3.5% and 19% for predicting no change", "least_change_taken_as_resolved": "7%"}, "dielectric constant κ": {"bar": "missed, with an error in a change of 37% (45% among films), against a bar of 15% and 90% for predicting no change", "least_change_taken_as_resolved": "57%"}, "Tauc gap": {"bar": "missed, with an error in a change of 23%, against a bar of 9% and 39% for predicting no change", "least_change_taken_as_resolved": "26%"}, "mean bond length": {"bar": "missed, with an error in a change of 2.7% among films, against a bar of 2% and 22% for predicting no change", "least_change_taken_as_resolved": "4%"}, "mean coordination number": {"bar": "missed, with an error in a change of 13% (15% among films), against a bar of 10% and 69% for predicting no change", "least_change_taken_as_resolved": "17%"}}}, "atoms_in_the_cell": {"Al": 10, "Hf": 28, "N": 30, "O": 32, "Zr": 3}, "density_g_per_cm3": 8.424, "youngs_modulus_gpa": 173.282, "mean_coordination": 5.61, "mean_bond_length_angstrom": 2.091, "formation_energy_ev_per_atom": -2.607, "bulk_modulus_gpa": 154.087, "shear_modulus_gpa": 66.009, "failures": [], "structure_from_the_learned_potential": {"cubic_cell_side_angstrom": 10.875, "positions_angstrom": {"Al": [[4.165, 1.873, 3.74], [6.513, 9.705, 4.449], [1.907, 1.373, 1.464], [10.209, 8.407, 1.724], [0.494, 1.032, 7.701], [1.662, 3.472, 7.718], [8.47, 10.379, 2.708], [5.262, 1.937, 6.562], [9.149, 7.464, 5.633], [3.456, 9.836, 3.546]], "Hf": [[10.106, 4.676, 5.203], [1.487, 9.43, 10.245], [3.565, 0.918, 9.452], [5.697, 7.316, 6.023], [0.313, 10.098, 4.703], [8.179, 8.2, 10.623], [3.587, 10.457, 6.54], [0.684, 6.475, 9.595], [3.231, 4.664, 10.456], [8.438, 2.515, 8.205], [9.365, 0.783, 0.043], [6.199, 2.401, 10.545], [7.055, 4.267, 5.51], [6.008, 9.972, 9.01], [7.489, 6.999, 3.306], [8.454, 5.636, 8.218], [3.303, 7.706, 8.308], [6.906, 2.075, 3.007], [9.97, 2.508, 2.833], [8.742, 1.369, 5.473], [3.995, 4.699, 5.266], [5.467, 9.985, 1.274], [5.367, 4.79, 2.471], [5.54, 4.658, 8.399], [1.9, 4.701, 2.555], [9.808, 9.24, 8.058], [2.701, 7.408, 1.603], [1.618, 2.22, 5.042]], "N": [[1.51, 4.42, 9.246], [3.88, 8.997, 1.986], [4.935, 0.608, 7.814], [3.773, 6.484, 6.279], [8.908, 7.119, 1.492], [9.05, 4.13, 6.929], [7.632, 0.27, 4.277], [10.407, 8.199, 9.735], [2.373, 7.477, 10.296], [5.027, 3.76, 6.696], [5.589, 3.254, 4.069], [8.506, 3.066, 4.202], [8.581, 5.825, 4.553], [6.73, 5.845, 7.087], [7.418, 8.214, 5.088], [5.235, 0.523, 10.64], [7.159, 2.155, 6.602], [6.279, 8.866, 10.714], [8.425, 1.163, 1.791], [10.632, 1.115, 4.264], [6.609, 3.439, 1.378], [3.735, 5.43, 1.43], [2.253, 6.413, 3.526], [4.733, 9.584, 4.935], [5.751, 5.891, 4.294], [3.117, 9.8, 8.932], [4.479, 3.191, 9.738], [0.47, 3.728, 3.776], [7.312, 3.868, 9.343], [3.701, 1.442, 5.464]], "O": [[2.627, 0.827, 3.029], [5.251, 8.522, 7.73], [0.241, 10.608, 9.001], [10.137, 2.248, 9.529], [0.133, 1.574, 1.167], [7.553, 6.459, 9.896], [2.019, 1.834, 8.392], [10.853, 6.541, 5.457], [9.577, 3.868, 1.26], [9.275, 9.766, 0.812], [2.476, 8.766, 6.65], [0.385, 2.627, 6.704], [9.572, 0.673, 7.275], [1.933, 9.135, 4.163], [9.828, 5.179, 9.876], [1.022, 8.664, 1.376], [9.858, 9.323, 3.24], [5.267, 0.835, 2.718], [6.975, 9.283, 2.627], [2.232, 4.024, 6.124], [8.022, 9.504, 8.816], [2.263, 0.303, 0.166], [7.755, 1.161, 9.74], [1.4, 0.279, 6.227], [4.23, 5.936, 9.17], [2.139, 3.071, 0.909], [3.107, 3.387, 3.631], [9.172, 7.303, 7.422], [6.633, 6.074, 1.673], [1.456, 6.826, 7.803], [10.103, 9.063, 5.986], [1.054, 5.459, 0.802]], "Zr": [[0.245, 3.612, 10.72], [8.11, 5.113, 0.536], [1.946, 7.197, 5.489]]}}, "structure_relaxed_by_dft": {"cubic_cell_side_angstrom": 10.846, "positions_angstrom": {"Al": [[4.155, 1.886, 3.735], [6.522, 9.689, 4.435], [1.884, 1.366, 1.476], [10.181, 8.357, 1.744], [0.49, 1.017, 7.671], [1.633, 3.472, 7.677], [8.456, 10.338, 2.642], [5.246, 1.934, 6.561], [9.155, 7.419, 5.622], [3.484, 9.798, 3.561]], "Hf": [[10.089, 4.614, 5.184], [1.458, 9.423, 10.247], [3.533, 0.937, 9.448], [5.685, 7.341, 6.049], [0.335, 10.038, 4.659], [8.186, 8.172, 10.574], [3.579, 10.429, 6.549], [0.679, 6.458, 9.581], [3.2, 4.686, 10.433], [8.379, 2.486, 8.151], [9.326, 0.736, 10.819], [6.181, 2.42, 10.518], [7.051, 4.274, 5.475], [6.08, 10.067, 9.012], [7.463, 7.003, 3.326], [8.448, 5.616, 8.203], [3.298, 7.719, 8.318], [6.887, 2.073, 2.991], [9.946, 2.468, 2.791], [8.734, 1.334, 5.429], [3.992, 4.659, 5.25], [5.462, 9.975, 1.278], [5.35, 4.805, 2.457], [5.514, 4.69, 8.377], [1.865, 4.689, 2.548], [9.809, 9.226, 8.012], [2.697, 7.401, 1.63], [1.613, 2.186, 5.0]], "N": [[1.494, 4.412, 9.207], [3.88, 8.976, 1.984], [4.903, 0.629, 7.828], [3.781, 6.461, 6.267], [8.902, 7.062, 1.483], [8.997, 4.1, 6.899], [7.634, 0.276, 4.201], [10.382, 8.202, 9.722], [2.362, 7.471, 10.286], [5.044, 3.757, 6.678], [5.569, 3.26, 4.042], [8.497, 3.052, 4.176], [8.558, 5.804, 4.55], [6.726, 5.851, 7.091], [7.427, 8.212, 5.11], [5.218, 0.542, 10.622], [7.131, 2.113, 6.54], [6.292, 8.881, 10.663], [8.367, 1.158, 1.707], [10.612, 1.086, 4.228], [6.607, 3.475, 1.372], [3.705, 5.428, 1.439], [2.238, 6.394, 3.531], [4.751, 9.551, 4.941], [5.748, 5.892, 4.308], [3.013, 9.808, 8.881], [4.454, 3.21, 9.737], [0.477, 3.667, 3.749], [7.27, 3.832, 9.291], [3.702, 1.446, 5.461]], "O": [[2.576, 0.859, 3.067], [5.231, 8.573, 7.727], [0.188, 10.633, 9.045], [10.045, 2.247, 9.495], [0.115, 1.523, 1.113], [7.533, 6.424, 9.892], [1.983, 1.842, 8.372], [10.826, 6.469, 5.459], [9.586, 3.867, 1.266], [9.242, 9.718, 0.847], [2.476, 8.736, 6.629], [0.361, 2.606, 6.662], [9.557, 0.626, 7.231], [1.97, 9.087, 4.149], [9.793, 5.158, 9.856], [1.014, 8.634, 1.408], [9.822, 9.274, 3.246], [5.23, 0.831, 2.715], [6.955, 9.232, 2.623], [2.208, 4.019, 6.089], [8.036, 9.466, 8.772], [2.293, 0.288, 0.205], [7.666, 1.08, 9.632], [1.395, 0.254, 6.217], [4.217, 5.955, 9.174], [2.122, 3.055, 0.915], [3.097, 3.398, 3.619], [9.173, 7.279, 7.417], [6.605, 6.092, 1.683], [1.465, 6.812, 7.793], [10.116, 9.009, 5.953], [1.061, 5.429, 0.768]], "Zr": [[0.24, 3.578, 10.672], [8.106, 5.121, 0.578], [1.951, 7.162, 5.509]]}}, "run_times": ["melt and quench on the learned potential PET-MAD-S 1.6 (with VASP's single points, to correct its pressure), 6 runs (98 to 103 atoms): 5,243 to 11,528 s each on 4 vCPUs (AMD EPYC).", "r²SCAN+rVV10 relaxation in VASP, 6 runs (98 to 103 atoms): 365 to 962 s each on 16 vCPUs (AMD EPYC, Intel Xeon).", "r²SCAN response to a field in VASP, 4 runs (98 to 103 atoms): 1,113 to 2,957 s each on 16 vCPUs (AMD EPYC).", "r²SCAN+rVV10 force constants in VASP, 4 runs (98 to 103 atoms): 361 to 891 s each on 16 vCPUs (AMD EPYC, Intel Xeon).", "r²SCAN+rVV10 elastic constants in VASP, 6 runs (98 to 103 atoms): 887 to 3,402 s each on 16 vCPUs (AMD EPYC, Intel Xeon).", "HSE06 levels in VASP, 4 runs (98 to 103 atoms): 156 to 285 s each on 16 vCPUs (AMD EPYC).", "r²SCAN optical spectrum in VASP, 4 runs (98 to 103 atoms): 401 to 883 s each on 16 vCPUs (AMD EPYC, Intel Xeon)."]}